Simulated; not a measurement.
{"formula": "Ni5P6TeO24", "space_group": "R3", "property": "refractive index and optical absorption", "method": {"name": "r²SCAN+U by independent particles, moved to HSE06's gap, without excitons, local fields, phonons or spin–orbit coupling", "program": "dft", "known_error": "We have no test on magnets, and in our tests on 54 other crystals with direct gaps over 1.2 eV, it missed the refractive index measured below the gap by 3% on average."}, "notes": ["HSE06 can hold up moments and open a false gap in a compound that is really a metal, as many with one d electron or a mixed valence are.", "The onsets share the error of HSE06's gap. In our tests on 44 magnetic insulators of 3d metals, HSE06 missed the measured gap, mostly an edge of absorption, by 0.7 eV on average, and was usually too wide.", "The remaining notes are on the crystal's structure and ground state.", "In our tests on oxides of divalent Mn or Ni, the gap in r²SCAN with a U was mostly too narrow, by up to 1.8 eV.", "r²SCAN+U can choose the wrong magnetic order, or give one to a crystal that really has none."], "caution": "Some of these results are doubtful; see the notes after them.", "values": {"refractive_index_at_long_wavelengths": 3.84, "electronic_permittivity": 14.8, "refractive_index_at_589_nm": 1.51, "refractive_index_at_589_nm_by_polarisation": {"across c": 1.49, "along c": 1.55}, "birefringence_at_long_wavelengths": 1.025, "birefringence_at_589_nm": 0.055, "abbe_number": null, "onset_of_direct_absorption_at_1_per_μm_eV": 0.35, "onset_above_band_gap_eV": 0.0, "onset_of_direct_absorption_at_10_per_μm_eV": 0.39, "direct_absorption_at_589_nm_per_μm": 6.5, "efficiency_of_an_ideal_solar_cell_0.5_μm_thick_by_direct_absorption_percent": 7.4}, "structure": {"cell": {"a": 8.508, "c": 20.434}, "sites": [["Ni", "3a", 0, 0, 0], ["Ni", "3a", 0, 0, 0.1351], ["Ni", "3a", 0, 0, 0.3556], ["Ni", "3a", 0, 0, 0.496], ["Ni", "3a", 0, 0, 0.6374], ["P", "9b", 0.008, 0.7122, 0.2437], ["P", "9b", 0.0395, 0.3688, 0.4093], ["Te", "3a", 0, 0, 0.8526], ["O", "9b", 0.0086, 0.8006, 0.1804], ["O", "9b", -0.0076, 0.7973, 0.3051], ["O", "9b", -0.0024, 0.8273, 0.5711], ["O", "9b", 0.0166, 0.8404, 0.917], ["O", "9b", 0.1336, 0.4763, 0.4758], ["O", "9b", 0.1537, 0.4929, 0.0915], ["O", "9b", 0.169, 0.4569, 0.3537], ["O", "9b", 0.1756, 0.47, 0.7329]], "relaxed_in": "r²SCAN+U (U = 2.4 eV on Ni)", "starting_structure": "a calculated one from the Alexandria database"}, "ground_state": {"method": "r²SCAN+U", "program": "dft", "energy_above_hull_meV_per_atom": 111, "magnetic_order": "antiferromagnetic"}, "notes_on_the_results": {"notes": ["Every transition is moved up by 0.20 eV, which makes the least direct gap 0.35 eV, as in HSE06. That is also its band gap.", "The transition across r²SCAN+U's least direct gap is weak: its Kane energy 2|p|²/m is 0.06 eV, as a mean over polarisations (0.09 across c and 0.00 along c). No transition at that point up to 3.0 eV higher has a mean Kane energy of 1 eV. But absorption is strong just above that gap, so the transition across the least direct gap doesn't describe the edge.", "Some polarisation reaches 1 per μm at 0.35 eV, and at 0.52 eV all of them do, a spread of 0.17 eV. By axis, it is first reached at 0.35 eV across c and 0.52 eV along c.", "Up to 7 eV, the mean ε₂, smoothed by 0.1 eV, has peaks of 18 at 0.5 eV, 1.1 at 3.3 eV, 1.0 at 4.7 eV and 1.1 at 5.6 eV.", "Light of 589 nm lies above the direct gap, so the index there is the real part of a complex one, which we haven't tested and which can change fast with the wavelength. The mean index rises by 0.1431 from 656 to 486 nm, for an Abbe number of 3.6, which doesn't count, since the crystal absorbs at or near those wavelengths.", "Sunlight (AM1.5G) offers 67.7 mA/cm² above the band gap of 0.35 eV, of which a film 500 nm thick on a mirror, with no reflection at its front, absorbs 67.4. With only the radiative loss of a perfect absorber with that gap, a film's efficiency would be 7.4%. That is as uncertain as the absorption near the edge.", "The shift exceeds the gap that it corrects, so the strength of the absorption near the edge is uncertain. Where that absorption is strong, the index is uncertain too, even at long wavelengths. In a magnet one shift for all transitions is crude, and those within an ion's own shell, which colour many such crystals, are missing. If p, d or f levels of Te form a band edge, spin–orbit coupling mixes them, which can brighten a weak or forbidden transition, though not one that parity forbids, and can shrink the spread between polarisations.", "The remaining notes are on the crystal's structure and ground state.", "The ground state's band edges weren't searched for again with spin–orbit coupling, so its gap with that may be too wide."]}, "run_times": {"this_property": ["HSE06 single point with band energies, 3 runs (72 atoms, 4 k-points, spin-polarised): from 2.2 min (bands at 4 k-points) to 3.5 min (bands at 6 k-points) on 32 vCPUs (AMD EPYC), summing to 9.1 min.", "PBEsol+U single point, 4 runs (72 atoms, 4 k-points, spin-polarised): 22 to 83 s each on 4 vCPUs (AMD EPYC), summing to 3.4 min.", "PBEsol+U search for the lowest filling of the orbitals (72 atoms, 4 k-points, spin-polarised, light settings): 36 s on 16 vCPUs (AMD EPYC).", "r²SCAN+U single point with independent-particle optics (72 atoms, 108 k-points, 523 bands, k·p interpolation between the k-points, spin-polarised): 8.5 min on 16 vCPUs (AMD EPYC).", "r²SCAN+U single point with independent-particle optics (72 atoms, 108 k-points, 1 k-point for the optics, 131 empty bands, spin-polarised): 7.3 min on 16 vCPUs (AMD EPYC).", "Together these used 9.4 vCPU-hours."]}}